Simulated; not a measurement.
{"formula": "Rb5IO6", "space_group": "C2/m", "property": "electric field gradients and quadrupole couplings", "method": {"name": "r²SCAN", "program": "dft", "known_error": "In our tests on 74 crystals, 83 quadrupole couplings of various elements lay typically 10% from the measured ones, and within 25% four times in five, though small ones can be far off."}, "notes": ["The gradients are for atoms at rest. Vzz is the tensor's principal value of largest size. A coupling is the size of eQVzz/h, for the isotope's tabulated quadrupole moment Q (Stone, IAEA, INDC(NDS)-0833, 2021). A site's number counts its element's sites in the structure's order.", "Spin–orbit coupling is left out, which can move the gradients at and beside I. In our tests it moved some heavy elements' by next to nothing, and Bi's in Bi₂Se₃ by over half.", "The remaining notes are on the crystal's structure and ground state.", "The gap in r²SCAN is typically 20 to 30% too narrow, by our tests."], "values": {"sites": {"Rb1": {"Vzz_1e21_V_per_m2": -20.7, "asymmetry": 0.31, "isotope": "87Rb", "quadrupole_coupling_size_MHz": 66.9, "highest_NQR_line_MHz": 34.0}, "Rb2": {"Vzz_1e21_V_per_m2": -11.1, "asymmetry": 0.46, "isotope": "87Rb", "quadrupole_coupling_size_MHz": 36.0, "highest_NQR_line_MHz": 18.6}, "Rb3": {"Vzz_1e21_V_per_m2": 13.2, "asymmetry": 0.01, "isotope": "87Rb", "quadrupole_coupling_size_MHz": 42.6, "highest_NQR_line_MHz": 21.3}, "I": {"Vzz_1e21_V_per_m2": -0.49, "asymmetry": 0.48, "Vzz_axis": "towards a neighbouring O", "isotope": "127I", "quadrupole_coupling_size_MHz": 8.2, "highest_NQR_line_MHz": 2.36}, "O1": {"Vzz_1e21_V_per_m2": 15.5, "asymmetry": 0.02, "isotope": "17O", "quadrupole_coupling_size_MHz": 9.6, "highest_NQR_line_MHz": 2.88}, "O2": {"Vzz_1e21_V_per_m2": 15.5, "asymmetry": 0.02, "isotope": "17O", "quadrupole_coupling_size_MHz": 9.6, "highest_NQR_line_MHz": 2.88}}}, "structure": {"cell": {"a": 6.769, "b": 11.513, "c": 6.485, "beta": 110.78}, "sites": [["Rb", "2a", 0, 0, 0], ["Rb", "4g", 0, 0.3312, 0], ["Rb", "4h", 0, 0.1657, 0.5], ["I", "2d", 0, 0.5, 0.5], ["O", "4i", 0.3317, 0, 0.6826], ["O", "8j", 0.1774, 0.3824, 0.683]], "relaxed_in": "r²SCAN", "starting_structure": "a calculated one from the Alexandria database"}, "ground_state": {"method": "r²SCAN", "program": "dft", "energy_above_hull_meV_per_atom": 0, "magnetic_order": "none"}, "notes_on_the_results": {"notes": ["By Löwdin's projections, I's p orbital along the axis of Vzz holds 0.84 electrons, and the two across it 0.85 each on average. These counts move charge from anions to cations, so they compare only between sites with like neighbours, and to about 0.03 electron. In our tests an imbalance of under 0.2 electron followed the gradient poorly."]}, "run_times": {"this_property": ["r²SCAN single point with electric field gradients (12 atoms, 180 k-points): 20 s on 4 vCPUs (AMD EPYC).", "r²SCAN single point (12 atoms, 180 k-points): 42 s on 4 vCPUs (Intel Xeon).", "Together these used 4.1 vCPU-minutes."]}}